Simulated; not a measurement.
{"formula": "Mg5Rh4Pd", "space_group": "P4/mmm", "property": "electric field gradients and quadrupole couplings", "method": {"name": "r²SCAN", "program": "our DFT code", "known_error": "In our tests on 74 crystals, 83 quadrupole couplings of various elements lay typically 10% from the measured ones, and within 25% four times in five, though small ones can be far off."}, "notes": ["The gradients are for atoms at rest. Vzz is the tensor's principal value of largest size. A coupling is the size of eQVzz/h, for the isotope's tabulated quadrupole moment Q (Stone, IAEA, INDC(NDS)-0833, 2021). A site's number counts its element's sites in the structure's order.", "The gradient at Pd is what is left of large parts that cancel. In our repeats of gradients over 0.3 × 10²¹ V/m² that passed our other checks, our DFT code's and VASP's sizes differed by over a quarter at 3 of 36 sites of Pd and 12 of 55 of Pt."], "caution": "Some of these results are doubtful; see the notes after them.", "values": {"sites": {"Mg1": {"Vzz_1e21_V_per_m2": 0.04, "asymmetry": 0.0, "Vzz_axis": "along c", "isotope": "25Mg", "quadrupole_coupling_size_MHz": 0.204, "highest_NQR_line_MHz": 0.061}, "Mg2": {"Vzz_1e21_V_per_m2": -0.02}, "Mg3": {"Vzz_1e21_V_per_m2": 0.14, "asymmetry": 0.0, "Vzz_axis": "along c", "isotope": "25Mg", "quadrupole_coupling_size_MHz": 0.693, "highest_NQR_line_MHz": 0.208}, "Rh1": {"Vzz_1e21_V_per_m2": null}, "Rh2": {"Vzz_1e21_V_per_m2": 1.17, "asymmetry": 0.0}, "Pd": {"Vzz_1e21_V_per_m2": -2.75, "asymmetry": 0.0, "isotope": "105Pd", "quadrupole_coupling_size_MHz": 43.9, "highest_NQR_line_MHz": 13.2}}}, "structure": {"cell": {"a": 3.105, "c": 15.477}, "sites": [["Mg", "1a", 0, 0, 0], ["Mg", "2g", 0, 0, 0.1979], ["Mg", "2g", 0, 0, 0.3949], ["Rh", "2h", 0.5, 0.5, 0.0988], ["Rh", "2h", 0.5, 0.5, 0.2978], ["Pd", "1d", 0.5, 0.5, 0.5]], "relaxed_in": "r²SCAN", "starting_structure": "a calculated one from the Alexandria database"}, "ground_state": {"method": "r²SCAN", "program": "our DFT code", "energy_above_hull_meV_per_atom": 2, "magnetic_order": "none"}, "notes_on_the_results": {"notes": ["In 10²¹ V/m², Vzz comes out as −0.17 (asymmetry 0.00) at Rh1. That isn't given as a value, since it changes much with the k-points.", "At Mg2, a coarser mesh of k-points changes the gradient by 28%.", "At Mg3, a coarser mesh of k-points changes the gradient by 11%.", "At Rh2 and Pd, a coarser mesh of k-points may change the gradient by up to a quarter, or by 0.04 × 10²¹ V/m² where it is small.", "At Mg2 the asymmetry comes out as 0.00, with Vzz along c, and 25Mg's coupling and highest NQR line as 0.115 and 0.035 MHz. Only Vzz is given as a value, and it shows only that the gradient is near zero, since in a metal so small a one may be mostly the k-mesh's noise."]}, "run_times": {"this_property": ["Our DFT code, r²SCAN single point with electric field gradients (10 atoms, 2,646 k-points): 21 s on 16 vCPUs (AMD EPYC).", "Our DFT code, r²SCAN single point with electric field gradients (10 atoms, 1,200 k-points): 26 s on 4 vCPUs (AMD EPYC).", "Together these used 7.3 vCPU-minutes."]}}